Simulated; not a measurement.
{"formula": "Pd12CuGa3", "space_group": "P4/mmm", "property": "plasma frequency and Fermi velocity", "method": {"name": "r²SCAN", "program": "The DFT code and BoltzTraP2 26.3.1", "known_error": "In our tests on 28 metals, its plasma frequencies missed the measured ones by 13% in the median and were mostly too high, most of all in the magnets Fe and FeSn, at 1.7 and 2.6 times the measured."}, "notes": ["BoltzTraP2 interpolated the bands from 10404 irreducible k-points. The sums over the Fermi surface are at 300 K, without spin–orbit coupling. The plasma frequency is Drude's, unscreened. All electrons are taken to have one mean free path λ, which isn't calculated. Correlations that make electrons heavier are left out."], "values": {"plasma_frequency_eV": 3.6, "rms_fermi_velocity_1e5_m_per_s": 2.96, "resistivity_times_mean_free_path_1e-16_ohm_m2": 13.5, "lowest_plasma_frequency_eV": 3.21, "highest_plasma_frequency_eV": 3.78, "resistivity_times_mean_free_path_along_best_axis_1e-16_ohm_m2": 12.3, "resistivity_times_mean_free_path_along_worst_axis_1e-16_ohm_m2": 17.1}, "structure": {"cell": {"a": 3.913, "c": 15.187}, "sites": [["Pd", "1a", 0, 0, 0], ["Pd", "1b", 0, 0, 0.5], ["Pd", "2g", 0, 0, 0.2474], ["Pd", "4i", 0, 0.5, 0.1234], ["Pd", "4i", 0, 0.5, 0.3733], ["Cu", "1c", 0.5, 0.5, 0], ["Ga", "1d", 0.5, 0.5, 0.5], ["Ga", "2h", 0.5, 0.5, 0.2496]], "relaxed_in": "r²SCAN", "starting_structure": "a calculated one from the Alexandria database"}, "ground_state": {"method": "r²SCAN", "program": "dft", "energy_above_hull_meV_per_atom": 61, "magnetic_order": "none"}, "notes_on_the_results": {"notes": ["The plasma frequency is 3.78 eV in the ab plane and 3.21 along c, with a root mean square of 3.60. On their own k-mesh, these sums have 0.83 states per eV and atom at the Fermi level.", "The resistivity times λ is 12.3 × 10⁻¹⁶ Ω m² in the ab plane and 17.1 along c, with a harmonic mean of 13.5."]}, "run_times": {"this_property": ["r²SCAN single point with band energies, 38 runs (16 atoms, 196 k-points): from 17 s (bands at 44 k-points) to 77 s (bands at 578 k-points) on 16 vCPUs (Intel Xeon), summing to 31 min.", "BoltzTraP2, band interpolation and Boltzmann transport, 5 runs (16 atoms): from 4 s (14 bands, 44 irreducible k-points) to 20 s (14 bands, 1,467 irreducible k-points) on 4 vCPUs (Intel Xeon), summing to 43 s.", "BoltzTraP2, band interpolation and Boltzmann transport, 2 runs (16 atoms, 14 bands): 71 s (3,876 irreducible k-points) and 9.6 min (10,404 irreducible k-points) on 32 vCPUs.", "Together these used 14 vCPU-hours."]}}